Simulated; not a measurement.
{"property": "core-level binding energies and their shifts (XPS)", "surface": "α-cristobalite SiO₂(101) with 4.9 single silanols per nm²", "species": "What this step leaves on the surface.", "step": "Co-reactant's ligand exchange, on α-cristobalite SiO₂(101) with 4.9 single silanols per nm²: first HfCp(NMe₂)₃ binds at O–H and loses NMe₂ as HNMe₂; and in this step NH₃ replaces the grafted group's Cp with NH₂, releasing CpH", "equation": "O–Hf(C₅H₅)(NMe₂)₂* + NH₃ → O–Hf(NH₂)(NMe₂)₂* + CpH", "notation": "A star marks what is bound to the surface. The atoms before a grafted atom count the surface's hydrogens that its ligands have taken, and it may be bonded to more. Cp is cyclopentadienyl and NMe₂ is dimethylamido.", "molecules": ["HfCp(NMe₂)₃, (cyclopentadienyl)tris(dimethylamido)hafnium", "NH₃, ammonia", "CpH, cyclopentadiene"], "structure_from": "r²SCAN+rVV10 in our DFT code relaxed it, after a search with a learned potential. In that functional the step's energy is +0.78 eV, where a negative one is downhill. That doesn't show that the step occurs, and the product may have lower forms.", "series": ["Core levels after a step on α-cristobalite SiO₂(101) with 4.9 single silanols per nm²: first M(C₅H₅)(NMe₂)₃ binds at O–H and loses NMe₂ as HNMe₂; and in this step NH₃ replaces the grafted group's Cp with NH₂, releasing CpH, changing the central atom M", "Core levels after a step on α-cristobalite SiO₂(101) with 4.9 single silanols per nm²: first HfCp(NMe₂)₃ binds at O–H and loses NMe₂ as HNMe₂; and in this step NH₃ replaces the grafted group's L with NH₂, releasing HL, changing which ligand L reacts", "Core levels after a step on α-cristobalite SiO₂(101) with 4.9 single silanols per nm²: first HfCp(NMe₂)₃ binds at O–H and loses NMe₂ as HNMe₂; and in this step HY replaces the grafted group's Cp with Y, releasing CpH, changing the molecule HY"], "slab": "The slab was cut from the bulk crystal, with two sheets of tetrahedra. Its lowest layers are held at the bulk's places, and their cut bonds are capped with H. Its top was annealed with the learned potential PET-MAD-S 1.6, and r²SCAN+rVV10 then chose among several forms. Here its cell has 64 O, 32 Si, 29 H, Hf, 4 C and 3 N in all, on 1.63 nm², which makes 0.61 of the added species per nm².", "definition": "A binding energy is the energy that takes one electron out of that atom's core shell, with the other electrons relaxed and the nuclei held, as in the main line of an X-ray photoelectron spectrum (XPS). It counts from the clean face's vacuum level, with the substrate's own lines held where they are on the clean face, as spectra are aligned in practice. A measured spectrum counts from the sample's Fermi level, and so lies several eV lower, so it's the distances between the lines here, the substrate's included, that compare with one. A shift is this line less the other, so that a positive one is a higher binding energy. Its initial-state part is the change in the depth of the shell's Kohn–Sham level without a hole, and its final-state part is the rest, which is negative where the hole is better screened. Satellites, multiplets and vibrations are left out.", "method": "Plane-wave PAW DFT in VASP 6.6.1, in r²SCAN, HSE06 and PBEsol, all on that one structure, with a cutoff of 450 eV, real-space projectors, Gaussian smearing of 0.05 eV, the Γ point, and the Coulomb kernel cut off across the vacuum. The PAW files are O, Si_GW, H, Hf_sv_GW, C and N_GW. Each energy is the difference of two self-consistent total energies, with and without the hole (ΔSCF). The hole is spherical and has no spin, and the rest of the core is frozen. The runs have no spin. The electron leaves the slab. Our own classical correction turns the thin slab, with a hole in every cell, into a thick solid with one hole. It treats the hole as a charge in a layered dielectric (after Komsa and Pasquarello, Phys. Rev. Lett. 110, 095505, 2013), whose permittivity is the slab's own answer to a field in r²SCAN. With a hole the bands' fillings are held, with few or no empty bands, so VASP's warnings of too few bands and of their order are expected. The energy is minimised until a step gains under 3 meV, or for at most 16 steps (twice, if those still gain over 30), in PBEsol from the ground state's orbitals, and then in each other functional from the last one's. That aims at the state which grows out of the ground state, though where the hole pulls an empty level down, electrons can drift into it. Charges are Bader's, from critic2, and count the hole's own. They're only a rough guide to a shift, since a hole makes its atom's basin swell, and the border between two atoms of one element moves easily. So a species' gain of Bader electrons overstates what the hole draws from the slab, most of all where its atom is bonded to the surface. A bond here is a distance within about 0.4 Å of the sum of two covalent radii.", "scale": "The calculation gives only differences, so each functional is made to match one measured line of each element, which no shift depends on: Hf 4f7/2 at 14.2 eV from the Fermi level in hafnium (as given by the X-Ray Data Booklet), with HSE06 made to match r²SCAN on HfCl4 gas instead; N 1s at 405.52 eV in NH3 gas (as given by Jana and Herbert, 2023); C 1s at 290.84 eV in CH4 gas (as given by Wang and Chong, 2025); O 1s at 539.9 eV in H2O gas (as given by Ozaki et al., 2016); Si 2p3/2 at 107.1 eV in SiH4 gas (our estimate from the 107.3 eV that Ozaki et al., 2016 give for Si 2p, which we take for the doublet's centre). ", "known_errors": "Our lab check was on OH, water and small molecules on oxides, half of them on TiO₂. r²SCAN missed 14 measured shifts between two lines of one element in one sample by 0.30 eV on average, or 11% of their mean size (HSE06 by 0.31 eV and PBEsol by 0.29 eV), and by 1.1 at most, and had the right sign in 14 of the 14 of 0.2 eV or more. It missed 4 distances between lines of unlike elements by 0.34 eV on average, or 0.16% (HSE06 by 0.26 eV and PBEsol by 0.53 eV), and by 0.5 at most. That met our own marks. It had no case like this one, with such a species on this sort of substrate, so these values' errors may be larger. A transition metal's own line in a compound is less sure: r²SCAN missed 6 measured shifts of Ti, Cr, Fe and Co between gases by 0.45 eV on average, or 18% (HSE06 by 0.30 eV). The scale of Hf is set in a metallic crystal, and carries over to other materials less well. On such scales r²SCAN's binding energies of gases were off from measurements by -0.1 to +0.1 eV for Sn, -1.2 to -0.3 eV for Ti, -1.1 to -0.3 eV for Cr, +0.3 to +0.4 eV for Fe and +0.2 to +0.9 eV for Co (at most 0.3%), and no other element was tested. A distance between such a line and another element's has that error too, and shifts between like compounds should be surer. On the molecules by which we chose the PAW files, r²SCAN's shifts differed on average from those of all-electron PySCF, whose whole core relaxes, by 0.04 eV for Hf (2%; 3 molecules; 0.25 eV in the final-state part alone), 0.04 eV for N (1%; 8 molecules; 0.02 eV in the final-state part alone), 0.05 eV for C (1%; 10 molecules; 0.03 eV in the final-state part alone), 0.03 eV for O (2%; 8 molecules; 0.05 eV in the final-state part alone) and 0.18 eV for Si (7%; 6 molecules; 0.11 eV in the final-state part alone). In tests on a few insulators and semiconductors, a line moved by 0.03 eV on average and 0.16 at most with the holes twice as far apart, at the same coverage (21 holes, in PBEsol); by 0.03 eV on average and 0.10 at most with a thicker slab (9 holes, in PBEsol); by 0.01 eV on average and 0.08 at most with a finer k-mesh (15 holes, in PBEsol); by 0.03 eV on average and 0.13 at most with a cutoff of 600 eV and exact projectors (9 holes, in r²SCAN). Between our thin slabs of one compound, the distance of the substrate's own lines from each other varies by up to about 0.4 eV (0.7 in SrTiO₃). No shift of a surface species from a free molecule was checked against measurements, and such a one also has the error of the face's vacuum level. The lines are for this coverage, and include the field of the species in the other cells. In three PBEsol tests outside metals, a quarter of the coverage moved a line by 0.14 to 0.37 eV, or 14 to 27% of the species' change to the vacuum level. A line also depends on its structure: bonds 0.02 Å shorter moved one molecule's Hf 4f by 0.22 eV.", "substrate": {"about": "Its own lines are of a hole on one atom near the clean slab's middle, which is only 4 Å under its outermost atoms, moved by their initial-state shifts to the mean of that element's atoms there.", "binding_energy_eV": {"Si 2p3/2": {"r²SCAN": 108.64, "HSE06": 108.69, "PBEsol": 108.4}, "O 1s": {"r²SCAN": 537.97, "HSE06": 537.95, "PBEsol": 537.94}}, "electronic_permittivity_in_the_slab's_middle_in_r²SCAN": 2.2, "change_of_the_vacuum_level_from_the_clean_face's_in_r²SCAN_eV": -0.42}, "lines": [{"line": "Hf 4f7/2", "atom": "Hf1", "which_is": "Hf in C4H14HfN3, bonded to 3 N, and to 2 O of the surface", "atoms_like_it_with_itself": 1, "bond_lengths_ang": {"N": [2.02, 2.03, 2.1], "surface O": [1.98, 2.54]}, "height_over_the_clean_face's_outermost_heavy_atom_ang": 1.4, "binding_energy_eV": {"r²SCAN": 21.08, "HSE06": 21.08, "PBEsol": 20.77}, "shifts": [{"from": "free HfCp(NMe2)3's Hf bonded to 3 N and 5 C", "eV": {"r²SCAN": 0.64, "HSE06": 0.69, "PBEsol": 0.6}, "initial-state_part_in_r²SCAN_eV": 0.82, "final-state_part_in_r²SCAN_eV": -0.18}], "in_r²SCAN": {"bader_charge_without_and_with_the_hole_e": [2.44, 2.49], "species'_gain_of_bader_electrons_with_the_hole": 0.22, "correction_for_the_hole's_images_already_included_eV": 2.26}}, {"line": "N 1s", "atom": "N2", "which_is": "N in C4H14HfN3, bonded to 2 H and Hf", "atoms_like_it_with_itself": 1, "bond_lengths_ang": {"H": [1.01, 1.01], "Hf": [2.1]}, "hydrogen_bonds": ["accepted from O, 1.71 Å from the H"], "height_over_the_clean_face's_outermost_heavy_atom_ang": 1.5, "binding_energy_eV": {"r²SCAN": 403.42, "HSE06": 403.46, "PBEsol": 403.46}, "shifts": [{"from": "free NH3's N bonded to 3 H", "eV": {"r²SCAN": -2.1, "HSE06": -2.06, "PBEsol": -2.06}, "initial-state_part_in_r²SCAN_eV": 0.13, "final-state_part_in_r²SCAN_eV": -2.23}], "in_r²SCAN": {"bader_charge_without_and_with_the_hole_e": [-1.41, -1.26], "species'_gain_of_bader_electrons_with_the_hole": 0.15, "correction_for_the_hole's_images_already_included_eV": 2.23}}, {"line": "C 1s", "atom": "C3", "which_is": "C in C4H14HfN3, bonded to 3 H and N", "atoms_like_it_with_itself": 4, "bond_lengths_ang": {"H": [1.09, 1.1, 1.1], "N": [1.45]}, "height_over_the_clean_face's_outermost_heavy_atom_ang": 4.0, "binding_energy_eV": {"r²SCAN": 290.85, "HSE06": 290.87, "PBEsol": 290.84}, "shifts": [{"from": "free HfCp(NMe2)3's C bonded to 3 H and N", "eV": {"r²SCAN": 0.1, "HSE06": 0.11, "PBEsol": 0.1}, "initial-state_part_in_r²SCAN_eV": 0.42, "final-state_part_in_r²SCAN_eV": -0.32}], "in_r²SCAN": {"bader_charge_without_and_with_the_hole_e": [0.37, -0.73], "species'_gain_of_bader_electrons_with_the_hole": 0.09, "range_of_the_like_atoms'_initial-state_shifts_from_this_one_eV": [0.0, 0.26], "correction_for_the_hole's_images_already_included_eV": 2.42}}, {"line": "N 1s", "atom": "N4", "which_is": "N in C4H14HfN3, bonded to 2 C and Hf", "atoms_like_it_with_itself": 2, "bond_lengths_ang": {"C": [1.45, 1.45], "Hf": [2.02]}, "height_over_the_clean_face's_outermost_heavy_atom_ang": 2.7, "binding_energy_eV": {"r²SCAN": 403.03, "HSE06": 403.07, "PBEsol": 403.21}, "shifts": [{"from": "free HfCp(NMe2)3's N bonded to 2 C and Hf (the mean of 3 such atoms, at 402.88 eV in r²SCAN, which lie from 402.71 to 402.98)", "eV": {"r²SCAN": 0.15, "HSE06": 0.19, "PBEsol": 0.13}, "initial-state_part_in_r²SCAN_eV": 0.53, "final-state_part_in_r²SCAN_eV": -0.38}], "in_r²SCAN": {"bader_charge_without_and_with_the_hole_e": [-1.29, -1.2], "species'_gain_of_bader_electrons_with_the_hole": 0.11, "range_of_the_like_atoms'_initial-state_shifts_from_this_one_eV": [0.0, 0.11], "correction_for_the_hole's_images_already_included_eV": 2.32}}, {"line": "O 1s", "atom": "O5", "which_is": "surface O bonded to H and Si, and to Hf of the species", "atoms_like_it_with_itself": 1, "bond_lengths_ang": {"H": [0.97], "Si": [1.65], "species Hf": [2.54]}, "height_over_the_clean_face's_outermost_heavy_atom_ang": 0.0, "binding_energy_eV": {"r²SCAN": 538.96, "HSE06": 538.96, "PBEsol": 538.86}, "shifts": [{"from": "the substrate's own line", "eV": {"r²SCAN": 0.99, "HSE06": 1.01, "PBEsol": 0.92}, "initial-state_part_in_r²SCAN_eV": 0.83, "final-state_part_in_r²SCAN_eV": 0.16}], "in_r²SCAN": {"bader_charge_without_and_with_the_hole_e": [-1.49, -0.92], "correction_for_the_hole's_images_already_included_eV": 2.11}}, {"line": "O 1s", "atom": "O6", "which_is": "surface O bonded to Si, and to Hf of the species", "atoms_like_it_with_itself": 1, "bond_lengths_ang": {"Si": [1.59], "species Hf": [1.98]}, "height_over_the_clean_face's_outermost_heavy_atom_ang": -0.3, "binding_energy_eV": {"r²SCAN": 536.44, "HSE06": 536.42, "PBEsol": 536.47}, "shifts": [{"from": "the substrate's own line", "eV": {"r²SCAN": -1.53, "HSE06": -1.53, "PBEsol": -1.47}, "initial-state_part_in_r²SCAN_eV": -0.92, "final-state_part_in_r²SCAN_eV": -0.61}], "in_r²SCAN": {"bader_charge_without_and_with_the_hole_e": [-1.49, -0.84], "correction_for_the_hole's_images_already_included_eV": 2.11}}], "agreement_of_the_functionals": {"shifts_whose_sign_they_agree_on": 5, "shifts_whose_sign_they_disagree_on": 0, "other_shifts_within_0.1_eV_of_zero_in_one_or_more": 1, "their_mean_span": "0.06 eV, or 6% of the shifts' mean size"}, "clean_face's_top_atoms'_binding_energies_in_r²SCAN_eV": ["O bonded to H and Si, 0.3 Å deep: 538.52", "O bonded to 2 Si, 1.3 Å deep: 538.13", "O bonded to 2 Si, 1.9 Å deep: 538.04", "O bonded to 2 Si, 2.9 Å deep: 537.98"], "structure": {"about": "In Å, with z along the outward normal. The atoms with lines are numbered, and the rest of the species and the slab's nearest atoms follow.", "cell_ang": [[12.857, 0.0, 0.0], [-2.052, 12.692, 0.0], [0.0, 0.0, 23.0]], "atoms": ["Hf1 0.00 0.00 0.00", "N2 0.50 2.03 0.14", "C3 -1.67 -0.51 2.62", "N4 -1.55 0.04 1.29", "O5 2.16 0.03 -1.33", "O6 -0.99 -0.39 -1.67", "C 2.39 -1.55 1.44", "N 1.08 -1.50 0.83", "C 0.42 -2.79 0.84", "H 2.87 -0.57 1.40", "H 2.34 -1.86 2.49", "H 3.05 -2.27 0.93", "H 0.26 -3.16 1.87", "H -0.57 -2.73 0.37", "H 0.99 -3.55 0.29", "C -2.78 0.69 0.86", "H -2.48 -1.25 2.68", "H -0.74 -1.00 2.91", "H -1.88 0.27 3.36", "H -2.68 1.06 -0.16", "H -3.04 1.54 1.51", "H -3.62 -0.01 0.88", "H 1.35 2.42 -0.25", "H 0.30 2.53 1.00", "H 2.47 -0.88 -1.17", "Si -1.25 -0.97 -3.13", "Si 2.53 0.71 -2.79", "H -0.74 2.77 -0.78", "H -3.77 2.85 -1.34", "O 1.22 1.58 -3.14", "O -0.76 0.13 -4.23", "O -0.41 -2.34 -3.33", "O 2.73 -3.44 -1.68", "H 3.65 -3.45 -1.37", "O 2.76 -0.45 -3.89", "O 3.82 1.68 -2.67", "O -2.79 -1.38 -3.42", "O -1.50 3.21 -1.30", "O -4.69 2.86 -1.64", "Si 0.03 1.54 -4.24", "O -4.14 0.82 -3.26"]}, "run_times": ["the ground state of a slab in VASP, in PBEsol and then r²SCAN and then HSE06, with its answer to a field (133 atoms): 1,197 s on 16 vCPUs (Intel Xeon).", "a core hole of a slab in VASP, in PBEsol and then r²SCAN and then HSE06, 6 runs (133 atoms): 732 to 1,289 s each on 16 vCPUs (AMD EPYC, Intel Xeon)."]}